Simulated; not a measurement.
{"formula": "Ga3AsSe3", "space_group": "Cm", "property": "Seebeck coefficient against doping and temperature", "of": {"carriers": "holes"}, "method": {"name": "Boltzmann equation at a constant relaxation time, on r²SCAN's bands with spin–orbit coupling and without rVV10", "program": "The DFT code and BoltzTraP2 26.3.1", "known_error": "In our tests on 18 doped crystals with gaps under 1 eV in r²SCAN, it missed 76 measured coefficients by 24 μV/K in the median, and nine in ten by under 100."}, "notes": ["BoltzTraP2 interpolated the bands from 380 k-points that symmetry leaves distinct, and misses further points near the edges by about 1 meV.", "Each mass is that of one parabolic band with as many holes and the same conductivity or Seebeck coefficient. Those are of the holes alone, and count the undoped crystal's own among them.", "While one sign of carrier conducts, the coefficient depends on how the relaxation time changes with energy, and not on its length. The second set of values has scattering in proportion to the density of states, which in doped crystals missed measurements by more, nearly always falling short, and sometimes had the wrong sign.", "The highest power factor is sought among the dopings of 10¹⁷ to 10²¹ per cm³ that give the coefficient the carriers' own sign, and leave the Fermi level within 0.5 eV of the gap.", "Doping only moves the Fermi level in the static crystal's bands, which is crude at 10²¹ per cm³. Phonon drag and polarons are left out, and whether the crystal can be so doped or so heated isn't calculated."], "caution": "Some of these results are doubtful; see the notes after them.", "values": {"net_doping_per_cm3": [1e+18, 1e+19, 1e+20, 1e+21], "seebeck_coefficient_microvolt_per_K": {"300 K": [593, 395, 200, 35], "600 K": [653, 456, 258, 67], "900 K": [287, 480, 288, 91]}, "seebeck_coefficient_with_scattering_by_density_of_states_microvolt_per_K": {"300 K": [560, 364, 178, 31], "600 K": [579, 440, 245, 64], "900 K": [-456, 298, 278, 91]}, "seebeck_coefficient_by_axis_microvolt_per_K": {"best conducting": {"300 K": [594, 396, 202, 37], "600 K": [656, 458, 260, 71], "900 K": [458, 486, 291, 95]}, "second": {"300 K": [569, 371, 177, 20], "600 K": [636, 447, 251, 38], "900 K": [-312, 438, 270, 55]}, "third": {"300 K": [607, 408, 210, 14], "600 K": [628, 432, 230, 28], "900 K": [-87, 419, 252, 42]}}, "conductivity_over_relaxation_time_1e18_per_ohm_m_s": {"300 K": [0.036, 0.36, 3.6, 29], "600 K": [0.033, 0.33, 3.3, 27], "900 K": [0.047, 0.31, 3.0, 25]}, "conductivity_over_relaxation_time_by_axis_1e18_per_ohm_m_s": {"best conducting": {"300 K": [0.094, 0.94, 9.3, 78], "600 K": [0.088, 0.88, 8.7, 74], "900 K": [0.11, 0.81, 8.0, 69]}, "second": {"300 K": [0.0082, 0.081, 0.76, 5.4], "600 K": [0.0063, 0.062, 0.62, 4.5], "900 K": [0.022, 0.055, 0.53, 3.8]}, "third": {"300 K": [0.0064, 0.064, 0.66, 3.9], "600 K": [0.0061, 0.06, 0.58, 3.4], "900 K": [0.013, 0.049, 0.46, 2.8]}}, "undoped_seebeck_coefficient_microvolt_per_K": {"600 K": -444, "900 K": -311}, "undoped_seebeck_coefficient_with_scattering_by_density_of_states_microvolt_per_K": {"600 K": -646, "900 K": -421}, "undoped_seebeck_coefficient_by_axis_microvolt_per_K": {"best conducting": {"600 K": -220, "900 K": -144}, "second": {"600 K": -675, "900 K": -497}, "third": {"600 K": -617, "900 K": -440}}, "undoped_conductivity_over_relaxation_time_1e18_per_ohm_m_s": {"600 K": 0.0025, "900 K": 0.057}, "undoped_conductivity_over_relaxation_time_by_axis_1e18_per_ohm_m_s": {"best conducting": {"600 K": 0.0036, "900 K": 0.086}, "second": {"600 K": 0.0025, "900 K": 0.058}, "third": {"600 K": 0.0013, "900 K": 0.028}}, "undoped_carriers_of_each_sign_per_cm3": {"600 K": 1.2e+16, "900 K": 3.2e+17}, "fermi_level_below_the_valence_band_top_eV": {"300 K": [-0.12, -0.06, 0.01, 0.17], "600 K": [-0.28, -0.16, -0.04, 0.17], "900 K": [-0.46, -0.29, -0.1, 0.16]}, "conductivity_mass_in_electron_masses": {"300 K": [0.78, 0.78, 0.79, 0.97], "600 K": [0.85, 0.85, 0.86, 1.0], "900 K": [0.93, 0.93, 0.94, 1.1]}, "seebeck_mass_in_electron_masses": {"300 K": [2.2, 2.2, 2.1, 1.2], "600 K": [1.7, 1.7, 1.7, 1.1], "900 K": [1.5, 1.5, 1.4, 1.1]}, "highest_power_factor_over_relaxation_time_1e10_W_per_m_K2_s": {"300 K": 15, "600 K": 26, "900 K": 32}, "doping_at_that_power_factor_per_cm3": {"300 K": 2e+20, "600 K": 3e+20, "900 K": 3e+20}, "seebeck_coefficient_at_that_power_factor_microvolt_per_K": {"300 K": 163, "600 K": 176, "900 K": 182}, "gap_of_these_bands_eV": 0.82}, "structure": {"cell": {"a": 12.975, "b": 3.88, "c": 6.787, "beta": 99.2}, "sites": [["Ga", "2a", 0, 0, 0], ["Ga", "2a", 0.2313, 0, 0.7664], ["Ga", "2a", 0.4937, 0, 0.5056], ["As", "2a", 0.4231, 0, 0.8157], ["Se", "2a", 0.1821, 0, 0.0816], ["Se", "2a", 0.6821, 0, 0.5427], ["Se", "2a", 0.9213, 0, 0.3095]], "relaxed_in": "r²SCAN+rVV10", "starting_structure": "a calculated one, made by putting other elements into a structure from the Materials Project or the Crystallography Open Database and relaxing it with the learned potential PET-OMat"}, "ground_state": {"method": "r²SCAN+rVV10", "program": "dft", "energy_above_hull_meV_per_atom": 10, "magnetic_order": "none"}, "notes_on_the_results": {"notes": ["The undoped crystal's own electrons and holes change the coefficient by 10 μV/K or more up to 10¹⁸ per cm³ at 900 K, and the second set's often at heavier doping and lower temperature too. Those values hang on the gap, and on giving electrons and holes the same relaxation time. r²SCAN usually makes a gap too narrow. HSE06 gives these bands a gap of 1.31 eV.", "The bands have a gap of 0.82 eV, against a gap of 0.82 eV without spin–orbit coupling.", "Within 0.3 eV of their top, the valence bands have maxima at the zone-boundary point k = (1, 0, 0) (one valley). Here k is in the reciprocal axes of the conventional cell. Valleys with a barrier of under 15 meV between them count as one.", "The undoped values hang on the gap, and the coefficient above all on the assumption that electrons and holes have the same relaxation time. At 600 K they hold only for a perfect crystal, since a real one's defects can outnumber so few carriers. At 300 K the gap is too wide for the sums to give them.", "The values without an axis are for grains of all orientations side by side. In so low a symmetry the axes are the conductivity's principal ones, which are found anew at each doping and temperature. It can conduct under 5% as well along the third as it does at best, so the coefficient there is of little use, and a few carriers of the other sign can set it.", "The remaining notes are on the crystal's structure and ground state.", "At its size, the gap in r²SCAN+rVV10 is typically 20 to 40% too narrow, by our tests, and can be under half the real one."]}, "run_times": {"this_property": ["r²SCAN single point, 2 runs (7 atoms): 8 s (60 k-points) and 22 s (240 k-points) on 4 vCPUs (AMD EPYC).", "r²SCAN single point with band energies (7 atoms, 128 k-points, bands at 226 k-points): 17 s on 16 vCPUs (AMD EPYC).", "r²SCAN single point with band energies, 2 runs (7 atoms, 128 k-points): 19 s (bands at 21 k-points) and 20 s (bands at 10 k-points) on 4 vCPUs (AMD EPYC).", "r²SCAN+SOC single point with band energies, 4 runs (7 atoms, 120 k-points): from 22 s (bands at 69 k-points) to 53 s (bands at 22 k-points) on 16 vCPUs, summing to 2.5 min.", "BoltzTraP2, band interpolation and Boltzmann transport (7 atoms, 12 bands, 380 irreducible k-points): 39 s on 4 vCPUs (AMD EPYC).", "BoltzTraP2, band interpolation and search for valleys (7 atoms, 12 bands, 380 irreducible k-points): 25 s on 4 vCPUs (AMD EPYC).", "Together these used 54 vCPU-minutes."]}}